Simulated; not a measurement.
{"material": "Al₀.₆₈₇₅Ga₀.₃₁₂₅P₀.₈₁₂₅Sb₀.₁₈₇₅/Zn₀.₇₅Cd₀.₂₅S₀.₆₂₅Se₀.₃₇₅ on Ge(110)", "family": "junctions between semiconductors of different families", "design": {"substrate": "Ge", "face": "110", "first": "Al0.6875Ga0.3125P0.8125Sb0.1875", "second": "Zn0.75Cd0.25S0.625Se0.375"}, "junction": "Al₀.₆₈₇₅Ga₀.₃₁₂₅P₀.₈₁₂₅Sb₀.₁₈₇₅/Zn₀.₇₅Cd₀.₂₅S₀.₆₂₅Se₀.₃₇₅ on Ge(110)", "substrate": "Ge", "face": "110", "method": "VASP. Each layer is strained to the substrate's lattice and relaxed in r²SCAN+rVV10. Its band edges are HSE06's, plus the shift that spin–orbit coupling gives the valence edge in r²SCAN. A superlattice of the two, relaxed in r²SCAN, lines them up. An alloy's conduction edge is the centre of its lowest unfolded valley. Its valence edge comes from the centre of its cell's three top levels, split again by the standard three-band formula, with its parents' calculated splitting under this strain and the cell's own strength of spin–orbit coupling.", "check_against_measurements": {"summary": "Against 14 measured junctions between families, the barrier for holes missed by 0.38 eV on average and by up to 0.75. Ten have germanium or its tin alloy as one side, six of them from one laboratory, and all ten steps came out too large in size. Only two join a III–V to a II–VI, and both came out about 0.2 eV too small. The other two, with silicon and copper chloride, came out 0.6 eV too small, and silicon-rich layers were left out of these rules after that was seen. Ten were measured on (001), where the offset depends on the interface's make-up, and all were calculated on (110). Barriers for electrons missed by 0.34 on average, their changes were no better than predicting none, and the gaps weren't scored.", "properties": {"barrier for holes": {"bar": "missed, with values 0.38 eV off on average against a bar of 0.34, though its error in a change is 0.17 where predicting no change has 0.49", "least_change_taken_as_resolved": "0.65 eV"}}, "failed": {"barrier for electrons": "an error in a change of 0.34 eV, against a bar of 0.17 and 0.33 for predicting no change"}}, "limits": "The atoms are at rest and the interfaces abrupt. Each layer is taken as coherent and uniform, whether or not it could be grown so. This method's gaps are mostly too small, by up to about 0.3 eV in cubic III–V compounds, 0.5 in cubic II–VI ones and 0.9 in ZnO, so it can close a narrow gap that is really open. Real interfaces between families mix and dope each other, which is left out. Against the centre of the top levels in cells of 256 atoms, in r²SCAN without spin–orbit coupling, an alloy's valence edge was mostly within 0.04 eV, but up to 0.12 too low in alloys of very unlike anions, whose highest, partly localised level lay up to 0.18 above it. The small cell also mixes the valleys, so the conduction edge can lie 0.3 eV above the cell's lowest level, and is then uncertain by about 0.1.", "definition": "A barrier is the step in energy that a carrier meets in passing from the first layer into the second, as the mean of the superlattice's two interfaces. For electrons it is the second layer's conduction edge less the first's, and for holes the first layer's valence edge less the second's.", "barriers_eV": {"HSE06": {"electrons": -0.258, "holes": 0.941}, "HSE06 with spin–orbit coupling": {"electrons": -0.258, "holes": 0.955}}, "alignment_as_calculated": "of type II, with electrons in the second layer and holes in the first, whose edges lie 1.41 eV apart, though its smaller barrier is near enough to zero for the method's error to change the type", "first_layer": {"material": "Al0.6875Ga0.3125P0.8125Sb0.1875", "cell": "one special quasirandom structure of 32 atoms", "unstrained_a_by_Vegards_law_A": 5.584, "mean_strain_in_plane_percent": 1.18, "strain_along_growth_axis_percent": -0.7, "mean_tensile_stress_in_plane_GPa": 2.2, "mean_bond_lengths_A": {"Al–P": 2.396, "Al–Sb": 2.603, "Ga–P": 2.401, "Ga–Sb": 2.576}, "band_gap_eV": {"HSE06": 1.732, "HSE06 with spin–orbit coupling": 1.668}, "HSE06_valleys_above_conduction_edge_eV": {"X": [0.0, 0.07, 0.06], "Δ": [0.12, 0.15, 0.15], "L": [0.63, 0.61, 0.82, 0.82], "Γ": [0.9]}, "splitting_of_top_two_valence_bands_from_its_parents_under_this_strain_eV": 0.101, "small_cells_own_highest_level_above_the_valence_edge_eV": 0.087, "structure_before_relaxing": {"cell_A": [[7.99, 0.0, 0.0], [0.0, 11.3, 0.0], [0.0, 0.0, 7.841]], "symbols": ["Al", "P", "Al", "P", "Al", "Sb", "Al", "P", "Ga", "P", "Ga", "P", "Al", "Sb", "Al", "P", "Ga", "P", "Al", "P", "Al", "P", "Al", "P", "Al", "P", "Ga", "P", "Al", "P", "Ga", "Sb"], "positions_A": [[0.0, 0.0, 0.98], [0.0, 1.412, 2.941], [1.998, 2.825, 2.941], [1.998, 4.238, 0.98], [0.0, 0.0, 4.901], [0.0, 1.412, 6.861], [1.998, 2.825, 6.861], [1.998, 4.238, 4.901], [0.0, 5.65, 0.98], [0.0, 7.062, 2.941], [1.998, 8.475, 2.941], [1.998, 9.888, 0.98], [0.0, 5.65, 4.901], [0.0, 7.062, 6.861], [1.998, 8.475, 6.861], [1.998, 9.888, 4.901], [3.995, 0.0, 0.98], [3.995, 1.412, 2.941], [5.993, 2.825, 2.941], [5.993, 4.238, 0.98], [3.995, 0.0, 4.901], [3.995, 1.412, 6.861], [5.993, 2.825, 6.861], [5.993, 4.238, 4.901], [3.995, 5.65, 0.98], [3.995, 7.062, 2.941], [5.993, 8.475, 2.941], [5.993, 9.888, 0.98], [3.995, 5.65, 4.901], [3.995, 7.062, 6.861], [5.993, 8.475, 6.861], [5.993, 9.888, 4.901]]}, "structure_after_relaxing": {"cell_A": [[7.99, 0.0, 0.0], [0.0, 11.3, 0.0], [0.0, 0.0, 7.842]], "symbols": ["Al", "P", "Al", "P", "Al", "Sb", "Al", "P", "Ga", "P", "Ga", "P", "Al", "Sb", "Al", "P", "Ga", "P", "Al", "P", "Al", "P", "Al", "P", "Al", "P", "Ga", "P", "Al", "P", "Ga", "Sb"], "positions_A": [[-0.003, -0.129, 1.113], [0.021, 1.458, 2.9], [2.021, 2.824, 2.913], [2.042, 4.251, 1.025], [0.165, -0.006, 4.748], [0.012, 1.447, 6.883], [2.124, 2.96, 6.884], [2.04, 4.246, 4.855], [0.017, 5.514, 1.089], [0.02, 7.019, 2.917], [2.037, 8.427, 2.925], [2.041, 9.894, 1.026], [-0.007, 5.525, 4.765], [0.015, 7.052, 6.872], [2.136, 8.587, 6.867], [2.066, 9.888, 4.849], [3.99, 0.021, 1.029], [3.974, 1.467, 2.923], [5.966, 2.798, 2.935], [5.947, 4.245, 1.023], [3.87, 0.146, 4.883], [3.97, 1.457, 6.895], [5.855, 2.932, 6.861], [5.94, 4.244, 4.852], [3.975, 5.647, 1.005], [3.976, 7.024, 2.919], [5.97, 8.316, 2.835], [5.943, 9.877, 1.047], [3.991, 5.673, 4.874], [3.958, 7.034, 6.884], [5.848, 8.463, 7.006], [5.964, 9.898, 4.869]]}}, "second_layer": {"material": "Zn0.75Cd0.25S0.625Se0.375", "cell": "one special quasirandom structure of 32 atoms", "unstrained_a_by_Vegards_law_A": 5.595, "mean_strain_in_plane_percent": 0.98, "strain_along_growth_axis_percent": -0.74, "mean_tensile_stress_in_plane_GPa": 1.4, "mean_bond_lengths_A": {"Cd–S": 2.526, "Cd–Se": 2.607, "Zn–S": 2.362, "Zn–Se": 2.454}, "band_gap_eV": {"HSE06": 2.415, "HSE06 with spin–orbit coupling": 2.364}, "HSE06_valleys_above_conduction_edge_eV": {"Γ": [0.0], "L": [1.41, 1.4, 1.51, 1.5], "X": [1.62, 1.61, 1.57], "Δ": [1.75, 1.74, 1.71]}, "splitting_of_top_two_valence_bands_from_its_parents_under_this_strain_eV": 0.069, "small_cells_own_highest_level_above_the_valence_edge_eV": 0.061, "structure_before_relaxing": {"cell_A": [[7.99, 0.0, 0.0], [0.0, 11.3, 0.0], [0.0, 0.0, 7.866]], "symbols": ["Zn", "S", "Zn", "S", "Zn", "S", "Cd", "S", "Zn", "Se", "Zn", "S", "Cd", "Se", "Cd", "Se", "Zn", "S", "Zn", "S", "Zn", "S", "Zn", "Se", "Zn", "S", "Zn", "Se", "Cd", "S", "Zn", "Se"], "positions_A": [[0.0, 0.0, 0.983], [0.0, 1.412, 2.95], [1.998, 2.825, 2.95], [1.998, 4.238, 0.983], [0.0, 0.0, 4.916], [0.0, 1.412, 6.883], [1.998, 2.825, 6.883], [1.998, 4.238, 4.916], [0.0, 5.65, 0.983], [0.0, 7.062, 2.95], [1.998, 8.475, 2.95], [1.998, 9.888, 0.983], [0.0, 5.65, 4.916], [0.0, 7.062, 6.883], [1.998, 8.475, 6.883], [1.998, 9.888, 4.916], [3.995, 0.0, 0.983], [3.995, 1.412, 2.95], [5.993, 2.825, 2.95], [5.993, 4.238, 0.983], [3.995, 0.0, 4.916], [3.995, 1.412, 6.883], [5.993, 2.825, 6.883], [5.993, 4.238, 4.916], [3.995, 5.65, 0.983], [3.995, 7.062, 2.95], [5.993, 8.475, 2.95], [5.993, 9.888, 0.983], [3.995, 5.65, 4.916], [3.995, 7.062, 6.883], [5.993, 8.475, 6.883], [5.993, 9.888, 4.916]]}, "structure_after_relaxing": {"cell_A": [[7.99, 0.0, 0.0], [0.0, 11.3, 0.0], [0.0, 0.0, 7.854]], "symbols": ["Zn", "S", "Zn", "S", "Zn", "S", "Cd", "S", "Zn", "Se", "Zn", "S", "Cd", "Se", "Cd", "Se", "Zn", "S", "Zn", "S", "Zn", "S", "Zn", "Se", "Zn", "S", "Zn", "Se", "Cd", "S", "Zn", "Se"], "positions_A": [[0.029, 0.047, 1.02], [0.008, 1.454, 2.907], [2.016, 2.766, 2.89], [2.022, 4.305, 1.096], [-0.043, 0.112, 4.873], [-0.099, 1.33, 6.907], [1.998, 2.763, 6.932], [2.043, 4.08, 4.794], [-0.029, 5.5, 1.027], [0.014, 7.179, 2.819], [2.064, 8.569, 2.849], [2.008, 10.088, 1.079], [0.026, 5.556, 4.847], [-0.088, 7.029, 6.982], [2.054, 8.531, 6.952], [2.008, 10.044, 4.814], [3.965, 0.057, 1.015], [3.992, 1.442, 2.905], [5.982, 2.706, 2.843], [5.972, 4.184, 1.008], [4.031, 0.129, 4.877], [4.086, 1.329, 6.909], [5.98, 2.701, 7.007], [5.96, 3.973, 4.918], [4.027, 5.613, 1.018], [3.976, 7.171, 2.808], [5.921, 8.48, 2.912], [5.979, 9.963, 0.992], [3.984, 5.688, 4.86], [4.092, 7.029, 6.998], [5.932, 8.474, 6.91], [5.973, 9.911, 4.902]]}}, "superlattice_before_relaxing": {"cell_A": [[7.99, 0.0, 0.0], [0.0, 11.3, 0.0], [0.0, 0.0, 31.392]], "symbols": ["Al", "P", "Al", "P", "Al", "Sb", "Al", "P", "Ga", "P", "Ga", "P", "Al", "Sb", "Al", "P", "Ga", "P", "Al", "P", "Al", "P", "Al", "P", "Al", "P", "Ga", "P", "Al", "P", "Ga", "Sb", "Al", "P", "Al", "P", "Al", "Sb", "Al", "P", "Ga", "P", "Ga", "P", "Al", "Sb", "Al", "P", "Ga", "P", "Al", "P", "Al", "P", "Al", "P", "Al", "P", "Ga", "P", "Al", "P", "Ga", "Sb", "Zn", "S", "Zn", "S", "Zn", "S", "Cd", "S", "Zn", "Se", "Zn", "S", "Cd", "Se", "Cd", "Se", "Zn", "S", "Zn", "S", "Zn", "S", "Zn", "Se", "Zn", "S", "Zn", "Se", "Cd", "S", "Zn", "Se", "Zn", "S", "Zn", "S", "Zn", "S", "Cd", "S", "Zn", "Se", "Zn", "S", "Cd", "Se", "Cd", "Se", "Zn", "S", "Zn", "S", "Zn", "S", "Zn", "Se", "Zn", "S", "Zn", "Se", "Cd", "S", "Zn", "Se"], "positions_A": [[7.988, 11.171, 1.113], [0.021, 1.458, 2.9], [2.021, 2.824, 2.913], [2.042, 4.251, 1.025], [0.165, 11.294, 4.748], [0.012, 1.447, 6.883], [2.124, 2.96, 6.884], [2.04, 4.246, 4.855], [0.017, 5.514, 1.089], [0.02, 7.019, 2.917], [2.037, 8.427, 2.925], [2.041, 9.894, 1.026], [7.983, 5.525, 4.765], [0.015, 7.052, 6.872], [2.136, 8.587, 6.867], [2.066, 9.888, 4.849], [3.99, 0.021, 1.029], [3.974, 1.467, 2.923], [5.966, 2.798, 2.935], [5.947, 4.245, 1.023], [3.87, 0.146, 4.883], [3.97, 1.457, 6.895], [5.855, 2.932, 6.861], [5.94, 4.244, 4.852], [3.975, 5.647, 1.005], [3.976, 7.024, 2.919], [5.97, 8.316, 2.835], [5.943, 9.877, 1.047], [3.991, 5.673, 4.874], [3.958, 7.034, 6.884], [5.848, 8.463, 7.006], [5.964, 9.898, 4.869], [7.988, 11.171, 8.955], [0.021, 1.458, 10.742], [2.021, 2.824, 10.755], [2.042, 4.251, 8.867], [0.165, 11.294, 12.59], [0.012, 1.447, 14.725], [2.124, 2.96, 14.726], [2.04, 4.246, 12.697], [0.017, 5.514, 8.931], [0.02, 7.019, 10.759], [2.037, 8.427, 10.767], [2.041, 9.894, 8.868], [7.983, 5.525, 12.607], [0.015, 7.052, 14.714], [2.136, 8.587, 14.709], [2.066, 9.888, 12.691], [3.99, 0.021, 8.871], [3.974, 1.467, 10.765], [5.966, 2.798, 10.777], [5.947, 4.245, 8.865], [3.87, 0.146, 12.725], [3.97, 1.457, 14.737], [5.855, 2.932, 14.703], [5.94, 4.244, 12.694], [3.975, 5.647, 8.847], [3.976, 7.024, 10.761], [5.97, 8.316, 10.677], [5.943, 9.877, 8.889], [3.991, 5.673, 12.716], [3.958, 7.034, 14.726], [5.848, 8.463, 14.848], [5.964, 9.898, 12.711], [0.029, 0.047, 16.704], [0.008, 1.454, 18.592], [2.016, 2.766, 18.574], [2.022, 4.305, 16.78], [7.948, 0.112, 20.557], [7.891, 1.33, 22.591], [1.998, 2.763, 22.616], [2.043, 4.08, 20.478], [7.962, 5.5, 16.711], [0.014, 7.179, 18.503], [2.064, 8.569, 18.533], [2.008, 10.088, 16.763], [0.026, 5.556, 20.531], [7.902, 7.029, 22.666], [2.054, 8.531, 22.637], [2.008, 10.044, 20.498], [3.965, 0.057, 16.699], [3.992, 1.442, 18.589], [5.982, 2.706, 18.527], [5.972, 4.184, 16.692], [4.031, 0.129, 20.561], [4.086, 1.329, 22.593], [5.98, 2.701, 22.691], [5.96, 3.973, 20.602], [4.027, 5.613, 16.702], [3.976, 7.171, 18.492], [5.921, 8.48, 18.596], [5.979, 9.963, 16.676], [3.984, 5.688, 20.544], [4.092, 7.029, 22.682], [5.932, 8.474, 22.594], [5.973, 9.911, 20.586], [0.029, 0.047, 24.558], [0.008, 1.454, 26.446], [2.016, 2.766, 26.429], [2.022, 4.305, 24.634], [7.948, 0.112, 28.411], [7.891, 1.33, 30.445], [1.998, 2.763, 30.47], [2.043, 4.08, 28.332], [7.962, 5.5, 24.565], [0.014, 7.179, 26.357], [2.064, 8.569, 26.387], [2.008, 10.088, 24.618], [0.026, 5.556, 28.385], [7.902, 7.029, 30.52], [2.054, 8.531, 30.491], [2.008, 10.044, 28.352], [3.965, 0.057, 24.553], [3.992, 1.442, 26.443], [5.982, 2.706, 26.381], [5.972, 4.184, 24.546], [4.031, 0.129, 28.415], [4.086, 1.329, 30.447], [5.98, 2.701, 30.545], [5.96, 3.973, 28.456], [4.027, 5.613, 24.556], [3.976, 7.171, 26.346], [5.921, 8.48, 26.451], [5.979, 9.963, 24.53], [3.984, 5.688, 28.398], [4.092, 7.029, 30.536], [5.932, 8.474, 30.448], [5.973, 9.911, 28.44]]}, "superlattice_after_relaxing": {"cell_A": [[7.99, 0.0, 0.0], [0.0, 11.3, 0.0], [0.0, 0.0, 31.392]], "symbols": ["Al", "P", "Al", "P", "Al", "Sb", "Al", "P", "Ga", "P", "Ga", "P", "Al", "Sb", "Al", "P", "Ga", "P", "Al", "P", "Al", "P", "Al", "P", "Al", "P", "Ga", "P", "Al", "P", "Ga", "Sb", "Al", "P", "Al", "P", "Al", "Sb", "Al", "P", "Ga", "P", "Ga", "P", "Al", "Sb", "Al", "P", "Ga", "P", "Al", "P", "Al", "P", "Al", "P", "Al", "P", "Ga", "P", "Al", "P", "Ga", "Sb", "Zn", "S", "Zn", "S", "Zn", "S", "Cd", "S", "Zn", "Se", "Zn", "S", "Cd", "Se", "Cd", "Se", "Zn", "S", "Zn", "S", "Zn", "S", "Zn", "Se", "Zn", "S", "Zn", "Se", "Cd", "S", "Zn", "Se", "Zn", "S", "Zn", "S", "Zn", "S", "Cd", "S", "Zn", "Se", "Zn", "S", "Cd", "Se", "Cd", "Se", "Zn", "S", "Zn", "S", "Zn", "S", "Zn", "Se", "Zn", "S", "Zn", "Se", "Cd", "S", "Zn", "Se"], "positions_A": [[7.964, 11.325, 1.036], [0.023, 1.582, 2.85], [2.019, 2.953, 2.923], [2.014, 4.373, 1.046], [0.175, 11.392, 4.699], [0.016, 1.544, 6.85], [2.126, 3.061, 6.896], [2.051, 4.348, 4.876], [-0.016, 5.599, 1.101], [0.019, 7.114, 2.91], [2.025, 8.531, 2.974], [1.992, 10.057, 1.165], [7.99, 5.615, 4.761], [0.024, 7.157, 6.856], [2.144, 8.691, 6.894], [2.075, 9.989, 4.889], [4.029, -0.027, 1.14], [3.982, 1.581, 2.909], [5.98, 2.907, 2.979], [5.988, 4.253, 1.028], [3.87, 0.26, 4.878], [3.973, 1.563, 6.892], [5.858, 3.033, 6.876], [5.939, 4.353, 4.881], [4.024, 5.645, 1.032], [3.985, 7.115, 2.894], [5.986, 8.413, 2.833], [6.0, 9.938, 1.022], [3.994, 5.785, 4.871], [3.966, 7.143, 6.88], [5.858, 8.572, 6.997], [5.965, 10.008, 4.857], [7.99, 11.281, 8.943], [0.021, 1.554, 10.744], [2.022, 2.917, 10.756], [2.044, 4.355, 8.874], [0.168, 11.418, 12.621], [0.02, 1.542, 14.785], [2.111, 3.058, 14.694], [2.033, 4.354, 12.683], [0.017, 5.622, 8.917], [0.018, 7.133, 10.738], [2.034, 8.534, 10.767], [2.041, 10.003, 8.878], [7.987, 5.639, 12.577], [0.054, 7.05, 14.743], [2.131, 8.63, 14.656], [2.061, 9.995, 12.694], [3.994, 0.121, 8.859], [3.979, 1.563, 10.749], [5.969, 2.898, 10.783], [5.951, 4.346, 8.874], [3.868, 0.254, 12.713], [3.952, 1.595, 14.684], [5.857, 2.996, 14.665], [5.946, 4.352, 12.693], [3.98, 5.751, 8.839], [3.98, 7.136, 10.746], [5.972, 8.437, 10.68], [5.948, 9.985, 8.881], [3.986, 5.765, 12.684], [3.937, 7.082, 14.69], [5.869, 8.41, 14.756], [5.97, 10.005, 12.733], [0.069, -0.085, 16.755], [0.005, 1.325, 18.645], [2.019, 2.631, 18.55], [2.077, 4.188, 16.729], [7.943, 0.002, 20.597], [7.89, 1.223, 22.616], [1.991, 2.669, 22.591], [2.029, 3.977, 20.437], [8.005, 5.426, 16.697], [0.013, 7.086, 18.526], [2.079, 8.455, 18.465], [2.084, 9.908, 16.597], [0.013, 5.458, 20.552], [7.891, 6.922, 22.689], [2.04, 8.428, 22.587], [2.003, 9.936, 20.432], [3.942, 0.14, 16.543], [3.984, 1.321, 18.579], [5.97, 2.59, 18.482], [5.913, 4.19, 16.684], [4.03, 0.017, 20.554], [4.074, 1.22, 22.588], [5.972, 2.59, 22.68], [5.961, 3.852, 20.573], [3.974, 5.694, 16.594], [3.977, 7.073, 18.509], [5.911, 8.385, 18.61], [5.925, 9.915, 16.719], [3.985, 5.566, 20.542], [4.076, 6.915, 22.681], [5.914, 8.359, 22.606], [5.97, 9.801, 20.607], [0.028, -0.071, 24.573], [0.004, 1.345, 26.453], [2.012, 2.659, 26.43], [2.015, 4.193, 24.629], [7.949, -0.019, 28.392], [7.885, 1.212, 30.447], [2.005, 2.71, 30.562], [2.037, 3.947, 28.349], [7.958, 5.401, 24.593], [0.011, 7.059, 26.397], [2.063, 8.454, 26.38], [2.006, 9.963, 24.596], [0.022, 5.429, 28.43], [7.883, 7.02, 30.505], [2.049, 8.546, 30.579], [2.014, 9.932, 28.339], [3.959, -0.054, 24.555], [3.985, 1.334, 26.448], [5.976, 2.6, 26.385], [5.967, 4.074, 24.542], [4.03, 0.027, 28.426], [4.1, 1.215, 30.497], [5.982, 2.681, 30.65], [5.955, 3.843, 28.476], [4.02, 5.506, 24.564], [3.972, 7.046, 26.371], [5.915, 8.362, 26.46], [5.972, 9.848, 24.54], [3.979, 5.56, 28.429], [4.101, 6.992, 30.548], [5.925, 8.546, 30.556], [5.964, 9.812, 28.431]]}, "run_times": ["r²SCAN+rVV10 relaxation of a strained layer in VASP, 2 runs (32 atoms): 1,935 to 3,347 s each on 16 vCPUs (AMD EPYC, Intel Xeon).", "r²SCAN and HSE06 levels of a strained layer in VASP, 2 runs (32 atoms): 877 to 2,438 s each on 16 vCPUs (AMD EPYC).", "r²SCAN levels of a strained layer, without and with spin–orbit coupling, in VASP, 2 runs (32 atoms): 449 to 619 s each on 16 vCPUs (AMD EPYC, Intel Xeon).", "r²SCAN relaxation of the superlattice in VASP (128 atoms): 3,926 s on 60 vCPUs (AMD EPYC)."]}